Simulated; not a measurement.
{"formula": "AgCrTiS4", "space_group": "P2", "property": "electric field gradients and quadrupole couplings", "method": {"name": "r²SCAN", "program": "dft", "known_error": "In our tests on 74 crystals, none a known magnet or with a U, 83 quadrupole couplings lay typically 10% from the measured ones, but small ones can be far off, and in four salts with nearly degenerate d orbitals Fe's Mössbauer splittings were mostly 1.6 to 3 times too large."}, "notes": ["The gradients are for atoms at rest. Vzz is the tensor's principal value of largest size. A coupling is the size of eQVzz/h, for the isotope's tabulated quadrupole moment Q (Stone, IAEA, INDC(NDS)-0833, 2021). A site's number counts its element's sites in the structure's order.", "The gradients are those of the magnetic state, whose order, uneven filling of the orbitals or slight distortion can give a site a gradient or an asymmetry that the structure's symmetry forbids. Where it makes a site's atoms differ, the largest is given. An NQR line leaves out the hyperfine field of that order, which would split it.", "The remaining notes are on the crystal's structure and ground state.", "r²SCAN can choose the wrong magnetic order, or give one to a crystal that really has none."], "caution": "Some of these results are doubtful; see the notes after them.", "values": {"sites": {"Ag1": {"Vzz_1e21_V_per_m2": -4.87, "asymmetry": 0.7}, "Ag2": {"Vzz_1e21_V_per_m2": -4.63, "asymmetry": 0.95}, "Cr1": {"Vzz_1e21_V_per_m2": 1.0, "asymmetry": 0.65, "isotope": "53Cr", "quadrupole_coupling_size_MHz": 3.63, "highest_NQR_line_MHz": 1.94}, "Cr2": {"Vzz_1e21_V_per_m2": -1.07, "asymmetry": 0.04, "isotope": "53Cr", "quadrupole_coupling_size_MHz": 3.88, "highest_NQR_line_MHz": 1.94}, "Ti1": {"Vzz_1e21_V_per_m2": -0.74, "asymmetry": 0.12, "Vzz_axis": "at 81° to its shortest bond (to S)", "isotope": "49Ti", "quadrupole_coupling_size_MHz": 4.44, "highest_NQR_line_MHz": 0.951}, "Ti2": {"Vzz_1e21_V_per_m2": 1.16, "asymmetry": 0.52, "Vzz_axis": "at 76° to its shortest bond (to S)", "isotope": "49Ti", "quadrupole_coupling_size_MHz": 6.92, "highest_NQR_line_MHz": 1.44}, "S1": {"Vzz_1e21_V_per_m2": -2.74, "asymmetry": 0.56, "isotope": "33S", "quadrupole_coupling_size_MHz": 4.6, "highest_NQR_line_MHz": 2.42}, "S2": {"Vzz_1e21_V_per_m2": -4.24, "asymmetry": 0.24, "isotope": "33S", "quadrupole_coupling_size_MHz": 7.12, "highest_NQR_line_MHz": 3.6}, "S3": {"Vzz_1e21_V_per_m2": 3.6, "asymmetry": 0.65, "isotope": "33S", "quadrupole_coupling_size_MHz": 6.05, "highest_NQR_line_MHz": 3.23}, "S4": {"Vzz_1e21_V_per_m2": 3.59, "asymmetry": 0.68, "isotope": "33S", "quadrupole_coupling_size_MHz": 6.02, "highest_NQR_line_MHz": 3.23}}}, "structure": {"cell": {"a": 5.994, "b": 6.936, "c": 6.457, "beta": 93.1}, "sites": [["Ag", "1a", 0, 0, 0], ["Ag", "1a", 0, 0.4867, 0], ["Cr", "1b", 0, 0.4827, 0.5], ["Cr", "1d", 0.5, 0.2267, 0.5], ["Ti", "1b", 0, 0.9888, 0.5], ["Ti", "1d", 0.5, 0.7178, 0.5], ["S", "2e", 0.1786, 0.7289, 0.7163], ["S", "2e", 0.1825, 0.2332, 0.7127], ["S", "2e", 0.321, 0.4753, 0.2893], ["S", "2e", 0.3246, 0.9783, 0.2885]], "relaxed_in": "r²SCAN", "starting_structure": "a calculated one from the Alexandria database"}, "ground_state": {"method": "r²SCAN", "program": "dft", "energy_above_hull_meV_per_atom": 17, "magnetic_order": "antiferromagnetic"}, "notes_on_the_results": {"notes": ["Where the asymmetry is near 1, Vzz's sign and axis say little.", "The remaining notes are on the crystal's structure and ground state.", "Another structure of this formula, one from the Materials Project in space group I2_12_12_1, lies 13 meV per atom below the crystal.", "Without a U, the gap in r²SCAN of a compound with moments on an open d shell can be several times too narrow."]}, "run_times": {"this_property": ["r²SCAN single point with electric field gradients (28 atoms, 80 k-points, spin-polarised): 76 s on 16 vCPUs (Intel Xeon)."]}}